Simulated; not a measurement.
{"formula": "FeRh2Pt5", "space_group": "Fmmm", "property": "electric field gradients and quadrupole couplings", "method": {"name": "r²SCAN", "program": "dft", "known_error": "These runs use the DFT code's usual PAW data, as the ground state did."}, "notes": ["The gradients are for atoms at rest. Vzz is the tensor's principal value of largest size. A site's number counts its element's sites in the structure's order.", "Spin–orbit coupling is left out, which can move the gradients at and beside Pt. In our tests it moved some heavy elements' by next to nothing, and Bi's in Bi₂Se₃ by over half.", "The gradients are those of the magnetic state, whose order, uneven filling of the orbitals or slight distortion can give a site a gradient or an asymmetry that the structure's symmetry forbids. Where it makes a site's atoms differ, the largest is given.", "The remaining notes are on the crystal's structure and ground state.", "r²SCAN puts the magnetic metals Cr, Fe and Co too low in energy beside many of their compounds, so one that has been made can seem unstable, most of all where that element is among its competing phases.", "The magnetic orders were compared without spin–orbit coupling, which is strong on Rh, and can change which is lowest.", "r²SCAN can give a metal moments that are too large, or that the real one lacks, and can choose the wrong order."], "caution": "Some of these results are doubtful; see the notes after them.", "structure": {"cell": {"a": 5.476, "b": 7.839, "c": 10.955}, "sites": [["Fe", "4a", 0, 0, 0], ["Rh", "8i", 0, 0, 0.2481], ["Pt", "4b", 0, 0, 0.5], ["Pt", "16j", 0.25, 0.25, 0.1252]], "relaxed_in": "r²SCAN", "starting_structure": "a calculated one from the Alexandria database"}, "values": {"sites": {"Fe": {"Vzz_1e21_V_per_m2": -3.28, "asymmetry": 0.42}, "Rh": {"Vzz_1e21_V_per_m2": -1.99, "asymmetry": 0.22}, "Pt1": {"Vzz_1e21_V_per_m2": 6.42, "asymmetry": 0.01, "Vzz_axis": "along a (towards a neighbouring Fe)"}, "Pt2": {"Vzz_1e21_V_per_m2": -0.54, "asymmetry": 0.99}}}, "ground_state": {"method": "r²SCAN", "program": "dft", "energy_above_hull_meV_per_atom": 38, "magnetic_order": "ferromagnetic"}, "notes_on_the_results": {"notes": ["At Pt2, a coarser mesh of k-points changes the gradient by 16%.", "By Löwdin's projections in the DFT code, Pt1's d orbitals hold 8.98 electrons, and dxy + dx²−y² − (dxz + dyz)/2 − dz² is −0.03, with z along the axis of Vzz; Pt2's d orbitals hold 8.94 electrons, and dxy + dx²−y² − (dxz + dyz)/2 − dz² is +0.01, with z along the axis of Vzz. These counts move charge from anions to cations, so they compare only between sites with like neighbours, and to about 0.03 electron. A positive imbalance makes Vzz more positive, but uneven p orbitals, which aren't counted, often outweigh it.", "The gradient at Pt1 and Pt2 is what is left of large parts that cancel.", "At Fe and Rh, a coarser mesh of k-points may change the gradient by up to a quarter, or by 0.04 × 10²¹ V/m² where it is small.", "We haven't compared a gradient at Pt1 and Pt2 with measurement, so the known error doesn't cover it.", "Where the asymmetry is near 1, Vzz's sign and axis say little."]}, "run_times": {"this_property": ["r²SCAN single point with electric field gradients (8 atoms, 3,456 k-points, spin-polarised): 88 s on 16 vCPUs (Intel Xeon).", "r²SCAN single point with electric field gradients on a coarser k-mesh as a check (8 atoms, 1,536 k-points, spin-polarised): 74 s on 16 vCPUs (Intel Xeon).", "r²SCAN single point (8 atoms, 972 k-points, spin-polarised): 48 s on 16 vCPUs (AMD EPYC).", "Together these used 56 vCPU-minutes."]}}